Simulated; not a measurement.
{"formula": "TaV2Al", "space_group": "P4/mmm", "property": "magnetocrystalline anisotropy and orbital moments", "method": {"name": "r²SCAN with spin–orbit coupling, in the projected form, by second variation, summed by tetrahedra, without the spins' canting", "program": "dft", "known_error": "On 20 ferromagnetic metals in our tests, given their measured structures and orders, it had the measured easy direction for 16 and the anisotropy constant within a factor of two for 10, but another order can reverse its sign. r²SCAN has no unique form for spins that can tilt. On 60 random magnets with small cells, in the DFT code but with smearing, older PAW data and coarser k-meshes, the spin–orbit part in its multicollinear form, which we trust less, differed from the projected form's by a median of 21%, and had the other sign for 6."}, "notes": ["The anisotropy is for 0 K, and includes the dipolar energy. We haven't tested the orbital moments against measurements.", "The remaining notes are on the crystal's structure and ground state.", "r²SCAN can give a metal moments that are too large, or that the real one lacks, and can choose the wrong order.", "r²SCAN's large moments on V made several metals' volumes over 5% too large in our tests."], "caution": "Some of these results are doubtful; see the notes after them.", "values": {"anisotropy_constant_MJ_per_m3": 0.088, "anisotropy_energy_meV_per_magnetic_atom": 0.017, "easy_axis": "c", "direction_is_clear_of_the_k_point_error": false, "orbital_moments_μB": {"spins along c": {"V": -0.065}, "spins along a": {"V": -0.069}}}, "structure": {"cell": {"a": 4.351, "c": 3.27}, "sites": [["Ta", "1a", 0, 0, 0], ["V", "2e", 0, 0.5, 0.5], ["Al", "1c", 0.5, 0.5, 0]], "relaxed_in": "r²SCAN", "starting_structure": "a calculated one from the Alexandria database"}, "ground_state": {"method": "r²SCAN", "program": "dft", "energy_above_hull_meV_per_atom": 69, "magnetic_order": "antiferromagnetic"}, "notes_on_the_results": {"notes": ["In the calculated order, spins are opposed in all of the V–V pairs at 3.08 Å and in all at 3.27 Å. The real crystal's pattern can be another.", "Spin–orbit coupling is added to the collinear state by second variation. In r²SCAN the spin moments within atomic spheres are V ±1.93 μB.", "The easy axis comes out as c. Spins at right angles to it, along a, cost 0.0171 meV per magnetic atom more, so K = 0.088 MJ/m³, to within about 0.046 from the k-points and how they are summed. K is too near its error, so which direction is easier isn't settled.", "In meV per magnetic atom, the energy along a less that along c is made of +0.0003 from spin–orbit coupling in second variation with smearing, +0.0118 from removing the smearing and +0.0050 from the dipolar fields between the atoms (without a sample's shape). Half the change in each element's spin–orbit energy is Ta −0.0281, V −0.0330, Al −0.0020. That splits what two elements cause together equally between them, and would add up to the first part if second order were exact. Here the shares add up to −0.0631, which is far from it, so they are at best a rough guide to which element causes the anisotropy.", "Orbital moments are means over a site's atoms, projected on orthogonalised (Löwdin) atomic orbitals, in second variation, and positive where parallel to the atom's spin.", "The elements' parts add up to far more than the first part, as second order isn't enough, so second variation may be far off a self-consistent result.", "The dipolar part is summed over the spin density of the run without spin–orbit coupling. It leaves out each atom's field on itself, taking an atom to be all the points that lie nearest to it. With touching spheres as the atoms, it would be +0.0055 meV per magnetic atom, in place of +0.0050.", "In its projected form, r²SCAN sees the spin density only along the direction that is being tested, so a tilt of the spins away from that direction has no exchange field. Symmetry lets the spins cant when they lie along some of these directions. The projected form leaves out the energy of that canting, which can exceed the whole anisotropy, and reverse its sign.", "By the DFT code's own check, second variation's spin–orbit part may be off even in sign, through terms of higher order in the coupling or too coarse a k-mesh.", "The finest k-mesh has 3,456 points. The directions' energies are summed on it by tetrahedra, which have no smearing but converge more slowly with the k-mesh. The density, the spin and orbital moments and the elements' shares have a Gaussian smearing of 0.1 eV. The PAW data and the cutoff, of 429 eV, are the defaults of the DFT code.", "The remaining notes are on the crystal's structure and ground state.", "The crystal lies 69 meV per atom above another structure of this formula, one built by analogy with a form of Mn₂TaAl, in space group Fm-3m."]}, "run_times": {"this_property": ["r²SCAN single point (8 atoms, 432 k-points, spin-polarised): 26 s on 4 vCPUs (Intel Xeon).", "NumPy and SciPy, dipolar sum over the spin density: 5 s on 4 vCPUs (Intel Xeon).", "r²SCAN single point with force-theorem magnetic anisotropy, continued from the converged state (8 atoms, 432 k-points, 3,456-point k-mesh for the non-self-consistent bands, spin-polarised): 4.8 min on 4 vCPUs (Intel Xeon).", "Together these used 21 vCPU-minutes."]}}